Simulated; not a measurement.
{"formula": "AuCr3O8", "space_group": "C2/m", "property": "magnetic ordering temperature, exchange couplings and magnons", "method": {"name": "r²SCAN+U (U = 1 eV on Cr) fit to collinear orders' energies, with a classical Monte Carlo", "program": "The DFT code and UppASD 6.0.2", "known_error": "On oxides and fluorides with a U it was mostly too low, and came within a quarter of the measured ordering temperature for 7 of 9 in our first test but only 1 of 11 in a second, where it gave 0.1 to 2 times the measured one, and it was far too high for a ferromagnetic iodide."}, "notes": ["These values belong to the calculated collinear order, which may well not be the real one, and another order would have others.", "The couplings are from the energies of collinear orders, with the relaxed crystal held. 10 runs were made, in cells of up to 24 atoms. The k-meshes have 30 to 36 points.", "The model leaves out anisotropy, which can hold a collinear order against a small gain.", "The Curie–Weiss temperature is much rougher than an ordering temperature, and can have the wrong sign where couplings compete.", "A coupling's neighbours are the number of such pairs that an atom of its first site has, on average.", "With the same couplings, quantum spins S would have mean-field and Curie–Weiss temperatures (S + 1)/S times as large as these classical ones.", "With a U the couplings and magnons may still be too strong. Classical spins order too low, which can hide that in the temperature.", "An element's sites are numbered as they come in the structure.", "The values leave out spin–orbit coupling.", "The remaining notes are on the crystal's structure and ground state.", "In our tests on oxides, the gap in r²SCAN with a U missed measured ones by 0.5 eV on average, and was about as often too wide as too narrow.", "With spin–orbit coupling a gap in r²SCAN+U is usually too narrow, so it needn't be nearer the real one than the gap without.", "r²SCAN+U can choose the wrong magnetic order, or give one to a crystal that really has none."], "caution": "Some of these results are doubtful; see the notes after them.", "structure": {"cell": {"a": 8.612, "b": 5.435, "c": 7.961, "beta": 99.88}, "sites": [["Au", "2a", 0, 0, 0], ["Cr", "2c", 0, 0, 0.5], ["Cr", "4i", 0.3262, 0, 0.3013], ["O", "4i", 0.2108, 0, 0.4432], ["O", "4i", 0.2243, 0, 0.1069], ["O", "8j", 0.0609, 0.2509, 0.6744]], "relaxed_in": "r²SCAN+U (U = 1 eV on Cr)", "starting_structure": "a calculated one from the Materials Project"}, "values": {"neel_temperature_K": null, "mean_field_temperature_K": null, "curie_weiss_temperature_K": -16, "model_keeps_the_order": false, "magnon_bandwidth_meV": null, "mean_spins_with_what_they_induce_μB": {"Cr1": 3.0}, "chief_couplings": [{"pair": "Cr1–Cr1", "distance_Å": 5.09, "neighbours": 4, "spins": "half opposed", "J_meV": 1.81}, {"pair": "Cr1–Cr1", "distance_Å": 5.44, "neighbours": 2, "spins": "opposed", "J_meV": -5.77}, {"pair": "Cr1–Cr1", "distance_Å": 8.81, "neighbours": 4, "spins": "half opposed", "J_meV": 0.02}]}, "ground_state": {"method": "r²SCAN+U", "program": "dft", "energy_above_hull_meV_per_atom": 60, "magnetic_order": "antiferromagnetic"}, "notes_on_the_results": {"notes": ["They are fitted to E = −Σ J e·e over pairs of unit vectors, so a positive J favours parallel spins. There are 4 couplings, out to 8.8 Å, which take in those of longer bonds. Of the couplings, 1 is too small to tell from none, and taken as none. The fit has no separate term for one bond within that reach, at 8.61 Å, so its coupling is either missing or taken in by others. The fit misses the energies by 0.03 meV per spin, where those energies span 15 meV per spin.", "All of one atom's couplings add up to: Cr1 +11.5 meV. In such a sum each counts as positive where it favours this order. In the model, parallel spins lie 7.9 meV per spin above this order, with the structure held.", "Cooled in UppASD, the model ends in a spiral or canted state, 0.29 meV per spin below this order. That gain is 4.8% of the cooled state's energy. In that state the Cr1–Cr1 pairs at 5.09 Å that are opposed in this order have a mean cosine of +0.20, and the Cr1–Cr1 pairs at 5.09 Å that are parallel in this order have a mean cosine of +0.12.", "In a classical Monte Carlo (UppASD) the cooled state orders at 8.1 K, against 47 K in mean field. Since that state isn't the collinear order that was calculated, neither of its temperatures is given as a value. In one direction its order has next to no stiffness, since its layers or chains are hardly coupled or since couplings cancel, and a lone layer or chain of such spins never quite orders. So the Monte Carlo's figure is only an estimate: the temperature at which the order spreads across the finite sample that was simulated, or across one of its layers. Whether and where the real crystal orders would depend on its anisotropy and on quantum fluctuations, which are left out."]}, "run_times": {"this_property": ["r²SCAN+U single point, 10 runs (24 atoms, spin-polarised): from 8 s to 19 s (both of those: 36 k-points) on 16 vCPUs (AMD EPYC), summing to 1.8 min.", "UppASD, classical Heisenberg Monte Carlo temperature scan with the model's ground state (2 spins and 10 couplings per cell, supercells of some thousands of spins): 33 s on 16 vCPUs (AMD EPYC).", "Together these used 37 vCPU-minutes."]}}